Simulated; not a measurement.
{"formula": "ZnO", "space_group": "P6_3mc", "property": "point defect", "of": {"defect": "Sb on Zn's site"}, "method": {"name": "r²SCAN supercell at one k-point, searched from several starting structures in PBEsol, corrected for its size, and set against HSE06's band edges, with the energies of the states that are stable or nearly so from a larger supercell of 140 atoms", "program": "VASP 6.6.1, with our DFT code for the band edges and the permittivity, and pydefect 0.10.1 for the correction", "known_error": "This sort of defect wasn't checked systematically, but donors' levels deeper than 0.1 eV were 0.4 eV from measured ones on average, and anion vacancies' 0.6 eV; formation energies were 0.5 eV off for Schottky and Frenkel pairs, nearly all in halides, and a like calculation of neutral oxygen vacancies was 0.8 eV off; those tests had no larger supercell."}, "notes": ["Charges from +3 to +1 were calculated, in a supercell of 72 atoms whose images lie 9.7 Å apart. There, at one mean-value k-point, away from Γ, VASP relaxed eleven defect structures with PBEsol, and then, with r²SCAN, the best at each charge that the defect held. A relaxation stops, often at its first step in the second functional, once it is predicted to gain under 4 meV more in the first or 8 meV in the second, and that gain is counted. One that runs out of steps may have up to 50 meV left. The size correction (after Kumagai and Oba) uses a static permittivity of 8.8 to 9.7 by axis.", "The remaining notes are on the crystal's structure and ground state.", "The gap of an oxide of Zn, Cd, In or tetravalent Sn in r²SCAN is often half the real one."], "caution": "Some of these results are doubtful; see the notes after them.", "structure": {"cell": {"a": 3.235, "c": 5.212}, "sites": [["Zn", "2b", "1/3", "2/3", 0], ["O", "2b", "1/3", "2/3", 0.3795]], "relaxed_in": "r²SCAN", "starting_structure": "a measured one from the Crystallography Open Database"}, "values": {"host_band_gap_eV": 2.53, "stable_charges": [3, 2, 1, 0], "further_charges_may_be_stable": true, "transition_levels": [{"charges": "+3/+2", "above_valence_band_eV": 1.03, "below_conduction_band_eV": 1.49}, {"charges": "+2/+1", "above_valence_band_eV": 1.32, "below_conduction_band_eV": 1.2}, {"charges": "+1/0", "above_valence_band_eV": 2.49, "below_conduction_band_eV": 0.03, "kind": "shallow donor"}], "formation_energy_with_fermi_level_at_valence_band_top_eV": {"+3": -2.98, "+2": -1.94, "+1": -0.62, "0": 1.88}, "formation_energy_with_fermi_level_in_mid_gap_eV": 0.58, "growth_for_these_energies": {"favours_the_defect": "most", "chemical_potentials_from_elements_at_0_K_eV": {"Sb": 0.0, "Zn": -0.91}, "in_equilibrium_with": ["elemental Sb", "solid ZnSb₂O₄ from the Materials Project"]}, "unpaired_electrons": {"+3": 0, "+2": 1, "+1": 0}, "capture_of_a_carrier": {"charge_before": 1, "captures": "hole", "zero_phonon_line_eV": 1.32, "relaxation_energy_eV": 0.63, "mean_phonon_energy_meV": 55, "huang_rhys_factor": 11.6, "classical_barrier_to_nonradiative_capture_eV": 0.19, "emission_peak_if_radiative_eV": 0.69, "emission_width_at_300_K_eV": 0.49}}, "ground_state": {"method": "r²SCAN", "program": "our DFT code", "energy_above_hull_meV_per_atom": 0, "magnetic_order": "none"}, "notes_on_the_results": {"notes": ["Aligned by the mean electrostatic potential, HSE06's valence-band top lies 0.92 eV below r²SCAN's, and its conduction-band bottom 0.38 eV above r²SCAN's, whose gap is 1.23 eV with the supercell's settings. Unless it is said below, a deep level stays put while those edges move, so its depth changes by that edge's shift.", "With r²SCAN, VASP also relaxed the states that are stable or nearly so in a larger supercell, of 140 atoms whose images lie 12.4 Å apart, and corrected them likewise. That changed their energies by −0.15 eV at +3, −0.06 eV at +2 and 0.00 eV at +1. The results include those changes, while the structures, the relaxation that follows a capture and any other state's energy are the first cell's. Counting from the valence-band top, the first cell alone gave (+3/+2) at 0.95 eV; (+2/+1) at 1.26 eV; (+1/0) shallow, about 0.034 eV from the conduction-band bottom by a hydrogen-like model.", "The level (+1/0) is shallow: no supercell had that charge, and a hydrogen-like model with a calculated band mass of 0.2 free-electron masses binds it by roughly 0.034 eV.", "At a charge of +3, it has 4 O at 1.91 Å, where Zn had 4 O at 1.97 Å. At a charge of +2, with one unpaired electron and 76% of the atoms' spin on one Sb and four O, it has 4 O at 2.00 Å, where Zn had 4 O at 1.97 Å. At a charge of +1, it has 4 O at 2.07 to 2.15 Å, where Zn had 4 O at 1.97 Å.", "At a charge of +1 the defect can capture a hole from the valence-band top, which frees 1.32 eV. The atoms then move, by 2.6 amu^½ Å in mass-weighted distance, and give 0.63 eV to phonons, so the emission peaks at 0.69 eV. Of that relaxation, 0.21 eV is the correction for the cell's size, mostly for the ions' polarisation beyond it. The motion and its forces are only those within the cell. By the forces that set off that motion, the phonons' mean energy is 55 meV, and so the Huang–Rhys factor is 12. That makes the band 0.44 eV wide at half its height in the cold, and 0.49 eV at 300 K. The two states' parabolas cross 0.19 eV up, which is the classical barrier to capture without light. Any error in HSE06's gap passes into these energies. Stiff modes rule the phonons' mean energy, so the Huang–Rhys factor is a lower bound. In our tests in GaN, this method's emission peaks were 0.15 to 0.9 eV too low.", "No run was made at a charge of 0, so a deeper state there isn't ruled out. No run was made at a negative charge, since the search stops where PBEsol shows no level of the defect's own for more electrons, so such a state isn't ruled out. No search was made for a distortion that traps its electron on the host's atoms, and one so light is taken to stay free.", "O₂ is taken as no richer than at 1000 K and 1 bar, and all else is at 0 K. With the Fermi level less than 0.99 eV above the valence-band top its energy is below zero, so it would form until it had pushed the Fermi level back.", "The size correction reaches 2.8 eV in the first supercell, so the energy at a charge of +3 is less sure. Only the nearest neighbours are listed, so longer bonds may be left out. HSE06 often makes so wide a gap too narrow, by a few tenths of an eV or, in the widest, by over 2 eV, so levels may lie further from one edge or both than is given, and one just inside the true gap may be missed. The edges' error also passes into the formation energies of charged states, and of those with a shallow or localised carrier.", "The functionals r²SCAN and HSE06 agree that this defect can turn positive (a donor level), and that it is stable at a charge of +3, +2, +1 and 0. A level counts here however deep it is, and needn't dope the crystal. Further charges may be stable in each. Of the levels that can be compared, (+3/+2) differs most: r²SCAN and HSE06 put it 41% and 45% of the way up their gaps, and differ by 4% of the gap. These results aren't independent: the hybrid starts from r²SCAN's structures and spins and tries no other charge, and r²SCAN takes HSE06's band edges. The defect wasn't calculated in DD-RSH-CAM.", "Across a series of dopants on Zn's site in this crystal, r²SCAN and HSE06 mostly agree on the trend of the levels that both give as values. Among 14 dopants, 63 pairs of those levels have the same charges and lie at least 5% of the gap apart in some functional, and both put 62 of these pairs in the same order. That leaves out any level that one of them doesn't settle, on which they may agree less. On whether a dopant can turn positive, negative, both or neither anywhere in the gap, they agree for 13 of the 13 whose stable charges both give. DD-RSH-CAM has too few of those levels to be compared."]}, "run_times": {"this_property": ["Our DFT code, r²SCAN single point (4 atoms, 245 k-points): 4 s on 4 vCPUs (Intel Xeon Platinum 8488C).", "Our DFT code, HSE06 single point with band energies (4 atoms, 405 k-points, bands at 1 k-point): 16 s on 16 vCPUs (AMD EPYC).", "Our DFT code, r²SCAN single point with band energies (4 atoms, 486 k-points, bands at 4 k-points): 6 s on 4 vCPUs (Intel Xeon Platinum 8488C).", "Our DFT code, r²SCAN DFPT Γ-point phonons, permittivity and Born charges with their ground state (4 atoms, 600 k-points, further k-points of its own for the field's response): 44 s on 4 vCPUs (Intel Xeon).", "pydefect, finite-size charge corrections, 19 runs: 2 to 4 s each on 4 vCPUs, summing to 64 s.", "Its runs, timed or not, include those on the perfect crystal, and any on an element, but not those behind its hull of competing phases."]}}